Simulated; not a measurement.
{"material": "amorphous Ni₄₂W₃₅B₁₅P₈", "nominal_atomic_percent": {"B": 15.0, "Ni": 42.0, "P": 8.0, "W": 35.0}, "how_its_cells_were_made": "The learned potential PET-MAD-S 1.6 cooled 6 melts of about 100 atoms (starting temperature 4200 to 4400 K) at 120 K/ps, with its pressure corrected to DFT's, to 45% of their starting temperature, and then to 300 K in a few ps. VASP, in r²SCAN at one k-point, without spin, then relaxed each glass's atoms and volume at 0 K. So fast a quench leaves more disorder than a real glass has, and the composition may really crystallise or unmix.", "cell": "Number 6 of 6. One cell's values scatter about the glass's.", "atoms_in_the_cell": {"B": 16, "Ni": 43, "P": 8, "W": 36}, "structure": {"method": "A learned potential's quench, relaxed in r²SCAN by VASP.", "cubic_cell_side_angstrom": 10.691, "positions_angstrom": {"B": [[4.86, 3.71, 9.32], [5.87, 6.34, 6.6], [5.32, 0.98, 4.86], [0.75, 6.06, 2.05], [2.15, 7.67, 10.14], [4.81, 7.73, 10.31], [8.1, 5.81, 0.69], [9.88, 8.37, 2.5], [9.4, 0.87, 1.1], [4.82, 10.46, 2.08], [1.21, 2.59, 4.83], [1.49, 1.21, 8.5], [7.38, 9.08, 0.12], [8.67, 1.43, 6.14], [4.1, 0.46, 3.64], [2.82, 4.81, 3.81]], "Ni": [[8.99, 2.69, 10.69], [9.18, 9.31, 8.56], [2.06, 0.77, 4.15], [2.46, 7.81, 5.39], [9.84, 6.82, 1.06], [9.13, 6.0, 3.17], [4.93, 0.71, 0.19], [6.01, 6.38, 0.52], [8.56, 10.11, 5.85], [10.5, 0.88, 10.1], [1.31, 6.0, 0.1], [5.79, 10.66, 6.61], [4.66, 4.54, 2.64], [9.18, 6.05, 5.53], [4.75, 3.36, 4.73], [5.51, 8.76, 1.21], [2.33, 4.74, 1.89], [1.73, 0.1, 6.58], [2.6, 4.09, 5.74], [4.4, 7.96, 3.81], [6.69, 2.32, 0.38], [9.67, 6.89, 7.76], [2.7, 2.91, 3.41], [2.36, 1.33, 10.35], [0.17, 2.91, 8.86], [2.09, 6.72, 3.4], [8.36, 2.14, 2.29], [3.22, 1.03, 1.92], [0.08, 2.18, 3.19], [1.19, 2.39, 6.77], [1.38, 5.08, 8.49], [10.54, 0.82, 5.2], [5.67, 6.73, 8.64], [0.05, 7.63, 9.65], [0.82, 0.27, 1.65], [3.59, 8.18, 8.83], [8.03, 0.5, 9.87], [3.04, 9.44, 2.83], [3.73, 10.08, 5.28], [0.93, 6.06, 6.32], [9.07, 8.25, 4.4], [1.7, 3.73, 10.48], [0.7, 4.66, 4.0]], "P": [[5.68, 6.5, 2.69], [7.48, 1.09, 4.1], [1.57, 2.48, 1.53], [0.21, 6.99, 4.53], [7.62, 0.22, 7.73], [9.07, 3.84, 3.48], [2.39, 8.86, 7.19], [10.22, 4.73, 7.4]], "W": [[3.75, 1.77, 6.27], [0.81, 9.31, 3.98], [3.29, 9.61, 0.25], [8.35, 2.7, 8.29], [7.74, 7.91, 2.07], [4.39, 5.85, 4.95], [4.85, 8.33, 6.54], [5.94, 9.43, 9.13], [3.68, 5.54, 9.86], [9.65, 5.06, 9.76], [1.25, 9.69, 9.21], [9.63, 3.3, 5.7], [6.85, 4.49, 9.77], [2.97, 3.06, 8.45], [9.24, 10.44, 3.1], [5.55, 2.05, 2.69], [6.85, 7.23, 4.7], [1.18, 8.35, 1.38], [10.14, 0.71, 7.62], [4.16, 3.12, 0.6], [7.46, 8.06, 7.05], [8.0, 7.27, 9.69], [6.99, 4.64, 4.59], [6.13, 9.79, 3.82], [3.25, 6.17, 7.29], [5.13, 4.3, 7.25], [3.52, 6.98, 1.38], [3.67, 0.14, 8.41], [10.69, 8.73, 6.52], [5.78, 1.8, 8.67], [6.73, 2.43, 6.06], [7.13, 4.32, 1.92], [7.09, 0.05, 1.5], [9.58, 9.38, 0.44], [10.33, 4.23, 1.45], [7.7, 5.22, 7.36]]}}, "density": {"method": "The volume that VASP's r²SCAN gave after the learned potential's quench.", "known_error": "Against 31 measured amorphous metals it was 3% high on average, and its root-mean-square error in a change was 9%.", "g_per_cm3": 13.0}, "resistivity": {"method": "Calculated by the Kubo–Greenwood formula, in r²SCAN without spin, by our plane-wave PAW DFT code, at 500 eV on a shifted 3×3×3 mesh. The formula's delta function is broadened to a half-width of 0.1 eV at 1/e of its height. The conductivity is averaged over the axes. The structure is VASP's relaxed one, with no thermal motion, so the temperature enters only by the Fermi function. Spin–orbit coupling, localisation beyond the cell, and a real sample's impurities, voids and surfaces are left out.", "known_error": "It narrowly missed our bar on 93 measured amorphous metals with under 40% of Mn, Fe and Co. It was about 10% low on average, and the root-mean-square error of the logarithm was 26% (32% among films), against 53% for one constant. By a split made afterwards, the 71 that are based on transition metals give 21% against 28%, with 83% of clearly different pairs in the right order, where our bar is 85%. All ten that measure over 300 µΩ cm came out at 0.4 to 0.7 of that. Only one of the 93 held nitrogen, and none was a boride or phosphide of an early transition metal.", "cautions": ["Some of these results are doubtful; see the notes after them."], "at_300_k_microohm_cm": 188.0, "at_other_broadenings_microohm_cm": {"0.05 eV": 191.0, "0.2 eV": 175.0, "0.4 eV": 159.0}, "notes_on_the_results": {"cautions": ["In this cell, the program found no broadening at which the conductivity is level at 300 K.", "Among the checked alloys that were calculated at 100 to 200 µΩ cm, one constant did as well as this method (22%), so a small difference from another such alloy may not be real."]}}, "density_of_states": {"method": "Our sums over the same levels, in r²SCAN without spin, by our plane-wave PAW DFT code, each broadened by exp(−x²/s²) with s = 0.15 eV, and counting both spins.", "known_error": "It wasn't checked against measurements. A measured Sommerfeld coefficient is larger than the bare one, by the electrons' coupling to vibrations and spins.", "at_the_fermi_level_per_ev_and_atom": 0.59}, "run_times": ["r²SCAN ground state and Kubo–Greenwood sums in our DFT code (103 atoms): 220 s on 16 vCPUs (AMD EPYC)."]}